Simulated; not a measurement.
{"formula": "KSbOSe", "space_group": "Cc", "property": "electric field gradients and quadrupole couplings", "method": {"name": "r²SCAN+rVV10", "program": "dft", "known_error": "In our tests on 74 crystals, 83 quadrupole couplings of various elements lay typically 10% from the measured ones, and within 25% four times in five, though small ones can be far off."}, "notes": ["The gradients are for atoms at rest. Vzz is the tensor's principal value of largest size. A coupling is the size of eQVzz/h, for the isotope's tabulated quadrupole moment Q (Stone, IAEA, INDC(NDS)-0833, 2021).", "Spin–orbit coupling is left out, which can move the gradients at and beside Sb. In our tests it moved some heavy elements' by next to nothing, and Bi's in Bi₂Se₃ by over half.", "The remaining notes are on the crystal's structure and ground state.", "The gap in r²SCAN+rVV10 is typically 20 to 30% too narrow, by our tests.", "With spin–orbit coupling a gap in r²SCAN+rVV10 is usually too narrow, so it needn't be nearer the real one than the gap without."], "caution": "Some of these results are doubtful; see the notes after them.", "values": {"sites": {"K": {"Vzz_1e21_V_per_m2": 0.78, "asymmetry": 0.69, "isotope": "39K", "quadrupole_coupling_size_MHz": 1.14, "highest_NQR_line_MHz": 0.611}, "Sb": {"Vzz_1e21_V_per_m2": -31.5, "asymmetry": 0.34, "Vzz_axis": "at 60° to its shortest bond (to O)", "isotope": "121Sb", "quadrupole_coupling_size_MHz": 414, "highest_NQR_line_MHz": 121}, "O": {"Vzz_1e21_V_per_m2": -9.02, "asymmetry": 0.83, "isotope": "17O", "quadrupole_coupling_size_MHz": 5.58, "highest_NQR_line_MHz": 1.52}, "Se": {"Vzz_1e21_V_per_m2": 30.5, "asymmetry": 0.41}}}, "structure": {"cell": {"a": 7.282, "b": 10.711, "c": 5.823, "beta": 114.36}, "sites": [["K", "4a", 0, 0.126, 0], ["Sb", "4a", 0.0434, 0.43, 0.7357], ["O", "4a", 0.2236, 0.4958, 0.0899], ["Se", "4a", 0.307, 0.1206, 0.6463]], "relaxed_in": "r²SCAN+rVV10", "starting_structure": "a calculated one from the Open Quantum Materials Database"}, "ground_state": {"method": "r²SCAN+rVV10", "program": "dft", "energy_above_hull_meV_per_atom": 41, "magnetic_order": "none"}, "notes_on_the_results": {"notes": ["By Löwdin's projections, Sb's p orbital along the axis of Vzz holds 0.99 electrons, and the two across it 0.63 each on average. These counts move charge from anions to cations, so they compare only between sites with like neighbours, and to about 0.03 electron. In our tests such counts followed large changes of a gradient, but not always those of about 10%.", "Where the asymmetry is near 1, Vzz's sign and axis say little."]}, "run_times": {"this_property": ["r²SCAN+rVV10 single point with electric field gradients (8 atoms, 200 k-points): 52 s on 4 vCPUs (Intel Xeon).", "r²SCAN+rVV10 single point (8 atoms, 200 k-points): 48 s on 4 vCPUs (Intel Xeon).", "Together these used 6.7 vCPU-minutes."]}}